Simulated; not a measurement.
{"reaction": "[Ga(H₂O)₆]³⁺ + C₂H₄NO₂⁻ ⇌ [Ga(C₂H₄NO₂)(H₂O)₄]²⁺ + 2 H₂O", "what": "Binding of C₂H₄NO₂⁻, to give Ga(III) with 1 × acetohydroxamate, at a net charge of +2", "ligand": {"name": "acetohydroxamate", "as_a_neutral_molecule": "C₂H₅NO₂", "SMILES_without_its_movable_protons,_and_with_its_donors_numbered": "CC(=[O:1])[N-:3][O-:2]"}, "about": "An equilibrium in water at 25 °C and infinite dilution, of the sort that decides what wet etches, cleans and polishes dissolve and keep in solution. A complex here has one central atom, and is given in its lowest form found, with whatever number of bound waters that has. Ions and ligands are crossed to fill series, so many of these species would really precipitate, polymerise or react further, or form too slowly to be seen, and none of that is considered.", "series": ["Binding of C₂H₄NO₂⁻, to give M(III) with 1 × acetohydroxamate, at a net charge of +2", "Binding of L, with a charge of −1, to give Ga(III) with 1 × L, at a net charge of +2", "Binding of C₂H₄NO₂⁻, to give Ga(III) with n × acetohydroxamate, at a net charge of +3 − n"], "method": {"solvent": "There are two models of the water, both inside a continuum. The fuller one gives each solute 12 explicit outer waters, beyond any that are bound to its centre. The other has no outer waters. The continuum has no hydrogen bonds, and hydrates small or highly charged ions too weakly, so without outer waters a reaction that neutralises charge is often too favourable by many powers of ten.", "structures": "The learned potential OrbMol-v2, with a cheap continuum and corrections from DFT, searched the number of bound waters, the donors, the protons' places, the shape and the conformation. The lowest forms were then relaxed in B3LYP-D4 by PySCF, in C-PCM water with SMD's radii, with def2-SVP on H to F, def2-TZVP on heavier atoms (less the main groups' f functions), and diffuse functions on N, chalcogens and halogens. They were ranked by their free energy in ωB97M-V, the main method, less 8 kJ/mol for each bound water, which is our estimate of its gain from outer waters. The lowest was given outer waters, as were any close second and any likely form with one or two more bound waters, which may last only among outer ones. The lowest of those was then taken, by that method and the potential's vibrations, or by DFT's own where those were in doubt. It's used in every method. The model with no outer waters uses the form from which that cluster was begun, which needn't be its own lowest. Except under its clusters, a species is described below as it is with no outer waters.", "outer_waters": "The learned potential searched about 250 arrangements of the outer waters on that form, and B3LYP-D4 relaxed the whole of the likeliest cluster in which the solute keeps its protons and ligands. Its vibrations are from one-sided differences of DFT's forces, less the potential's estimate of their anharmonic error. A solute X has the chemical potential of X(H₂O)₁₂, less that of (H₂O)₁₂ at a twelfth of the liquid's concentration. One minimum so stands for the liquid's many arrangements. Bound waters may come off as it relaxes, which leaves more than 12 outer ones, and those further ones are subtracted at water's own chemical potential. The solute's conformation isn't searched again among the waters, so it may keep an inner hydrogen bond that they would really open. A free ligand, or an ion with only water's ligands, usually has the mean of two or three independent searches. Any CCSD(T) value with outer waters is ωB97M-V's, plus what CCSD(T) changes in the reaction without them, in which each proton is for this counted as H₃O⁺ less H₂O. There is none if a species has another form among the waters.", "free_energies": "All methods share the terms for nuclear motion: a rigid rotor with B3LYP-D4's unscaled harmonic vibrations, from differences of its forces, with Grimme's free-rotor entropy for modes under about 100 cm⁻¹. Small imaginary wavenumbers, which waters' nearly free turns often give, count as real. The terms include the spin's multiplicity and the symmetry number, which for a complex and its clusters is that of its donors on the nearest ideal polyhedron, halved if it's chiral and its ligand isn't. A linear complex has the whole molecule's, if that is larger. Other forms, conformers and orbital degeneracy aren't counted. Solutes are at 1 mol/L, and water is the pure liquid.", "energies": "Final energies are single points by PySCF, in the def2-TZVPD basis with density fitting, in SMD's continuum of water at 25 °C, with SMD18's radii for Br and I and at least 2 Å for each metal. Elements past Kr have def2's scalar-relativistic core potentials, and there is no other relativity, no spin–orbit coupling and no counterpoise correction. The second continuum is C-PCM, with 1.2 times the van der Waals radii (1.32 Å for H, and at least 2.4 Å for metals) and no surface tensions. The values in a vacuum are on the same structures. There most ions with two or more negative charges don't bind their last electrons, which only the basis holds in. CCSD(T) is a composite estimate of its basis limit in a vacuum, with ωB97M-V's solvation energy added: Hartree–Fock in quadruple zeta, MP2's correlation extrapolated from triple and quadruple zeta (both by PySCF), and Psi4's DLPNO-CCSD(T) less its local MP2 in triple zeta, with its normal cut-offs, but for a tight one on pairs and looser ones on triples. The bases are jun-cc-pV(n+d)Z for H, B to F and Al to Cl, cc-pwCVnZ for the d block, and aug-cc-pwCVnZ less its highest diffuse shell for the heavier p block, with core potentials from Cu on. The d block's outer cores and the heavier p block's d shells are correlated, and other cores are frozen. On 14 small reactions of ours, the local approximation was 0.014 eV (0.6% of their mean size) from canonical CCSD(T) on average, and at most 0.04 eV (3%), and bound every complex a little too weakly.", "water": "With outer waters, a water molecule's chemical potential is the step from (H₂O)₁₂ to (H₂O)₁₃, by the means of about 16 searches of each. Without them, it's that of one molecule in the continuum, at 55.34 mol/L.", "properties": "Charges, spins and Wiberg's bond orders are of ωB97M-V's orbitals in SMD, in intrinsic atomic orbitals that are built on the free atoms' Hartree–Fock orbitals. The frontier levels are that calculation's too, where the lowest empty one is often a diffuse state, and the dipole is about the centre of mass.", "tests": "Of 464 species that were searched again with twice the starts, 13 came out over 14 kJ/mol lower with outer waters, which is 2.5 powers of ten in a constant, and 13 as much higher. The largest fall was 25 kJ/mol. Of 925 searches of outer waters on ions that had several, 1 ended over 25 kJ/mol above their middle one, or the lower of two. Such a stray is left out, but wouldn't be noticed in a complex with a ligand, which nearly always has only one. In 189 reactions with no outer waters, ωB97M-V/def2-QZVPPD was 2.9 kJ/mol from the main method on average (4.2% of their free energies' mean size). In 189 reactions with no outer waters, ωB97M-V by Psi4 was 0.9 kJ/mol from the main method on average (1.3% of their free energies' mean size).", "runs": "The runs below include those on rival forms, whose warnings needn't apply to the forms that are used."}, "results": [{"model": "with 12 outer waters", "equation": "[Ga(H₂O)₆]³⁺ + C₂H₄NO₂⁻ ⇌ [Ga(C₂H₄NO₂)(H₂O)₄]²⁺ + 2 H₂O", "known_error": "Against 553 binding constants that were measured, or follow from measured constants, ωB97M-V's values with 12 outer waters were 2.5 powers of ten off on average (50% of their mean size), with a mean error of +1.8. The other methods' average misses were: PBE0-D3(BJ) 3.3, r²SCAN-D4 2.9, CCSD(T) 2.5 (on 131). Between like-charged cases that differ only in the ion or the ligand, the 2741 changes were off by 67% of their measured mean size, and 92% of the 1754 of a power of ten or more had the right sign. Within one oxidation state, the 2708 changes were off by 67% of their measured mean size, and 92% of the 1736 of a power of ten or more had the right sign. The check of ωB97M-V, whose marks were 2 powers of ten, 50% and 85%, was missed. For the 172 with a ligand that we class, like this one, as binding by two donors, the mean error was +2.3, with a standard deviation of 1.8. For the 51 with this case's charges, the mean error was +0.3, with a standard deviation of 2.1. For the 7 with this ion, the mean error was +3.3, with a standard deviation of 3.2. For the 3 with this ligand, the mean error was +2.6.", "scatter": "Independent searches of one solute's outer waters scatter by about 6 kJ/mol, which here is a standard deviation of about 1.3 in the value.", "log₁₀ K of binding": {"ωB97M-V": 12.2, "PBE0-D3(BJ)": 13.4, "r²SCAN-D4": 11.9, "CCSD(T)": 13.8}, "agreement": "The 4 methods agree in sign, and span 1.9, or 16% of ωB97M-V's value. They share the structures and the model of the water, whose errors aren't in that spread."}, {"model": "with no outer waters", "equation": "[Ga(H₂O)₆]³⁺ + C₂H₄NO₂⁻ ⇌ [Ga(C₂H₄NO₂)(H₂O)₄]²⁺ + 2 H₂O", "known_error": "Against 553 binding constants that were measured, or follow from measured constants, ωB97M-V's values with no outer waters were 9.3 powers of ten off on average (185% of their mean size), with a mean error of +9.3. The other methods' average misses were: PBE0-D3(BJ) 10.0, r²SCAN-D4 10.1, LC-ωPBE-D3(BJ) 10.4, CCSD(T) 9.1 (on 188). Between like-charged cases that differ only in the ion or the ligand, the 2741 changes were off by 121% of their measured mean size, and 93% of the 1754 of a power of ten or more had the right sign. Within one oxidation state, the 2708 changes were off by 120% of their measured mean size, and 93% of the 1736 of a power of ten or more had the right sign. The check of ωB97M-V, whose marks were 2 powers of ten, 50% and 85%, was missed. For the 172 with a ligand that we class, like this one, as binding by two donors, the mean error was +9.8, with a standard deviation of 4.6. For the 51 with this case's charges, the mean error was +10.5, with a standard deviation of 5.4. For the 7 with this ion, the mean error was +16.2, with a standard deviation of 8.6. For the 3 with this ligand, the mean error was +12.1.", "log₁₀ K of binding": {"ωB97M-V": 27.0, "PBE0-D3(BJ)": 26.7, "r²SCAN-D4": 26.6, "LC-ωPBE-D3(BJ)": 27.4, "CCSD(T)": 28.6}, "agreement": "The 5 methods agree in sign, and span 2.0, or 7% of ωB97M-V's value. They share the structures and the model of the water, whose errors aren't in that spread.", "in_another_continuum": {"ωB97M-V in C-PCM": 37.6}}], "free_energy's_parts_kJ_per_mol": {"ωB97M-V energy in a vacuum": -1473.9, "ωB97M-V SMD solvation": 1336.7, "B3LYP-D4 nuclear motion, with spin and symmetry": -17.1, "total with no outer waters": -154.3, "ωB97M-V change to the model with outer waters": 84.9, "total with 12 outer waters": -69.4}, "species": [{"species": "[Ga(H₂O)₆]³⁺", "spin": "singlet", "coordination_number": 6, "shape": "octahedral", "bonds_to_the_centre": [{"donor": "H₂O", "B3LYP-D4_lengths_Å": [1.991, 1.992, 1.993, 1.997, 1.997, 1.997], "ωB97M-V_bond_orders": [0.4, 0.4, 0.4, 0.41, 0.41, 0.41]}], "ωB97M-V_charges_e": {"Ga": 1.45, "H₂O, on average": 0.26}, "most_positive_proton": {"on": "O", "ωB97M-V_charge_e": 0.459, "B3LYP-D4_bond_length_Å": 0.974}, "ωB97M-V_levels_eV": {"highest filled": -13.334, "lowest empty": 0.024}, "ωB97M-V_dipole_D": 5.44, "ωB97M-V_SMD_solvation_energy_kJ_per_mol": -2002.0, "CCSD_T1_diagnostic": 0.0099, "B3LYP-D4_zero_point_energy_kJ_per_mol": 399.4, "symmetry_number": 24, "searched": {"relaxations by the learned potential": 264, "constitutions ranked by DFT": 7, "forms that DFT began to relax": 4}, "its_clusters_with_outer_waters": [{"hydrogen_bonds_given_to_the_outer_waters": 12, "hydrogen_bonds_taken_from_them": 1, "ωB97M-V_charge_on_them_e": 1.03, "B3LYP-D4_bonds_to_the_centre_Å": {"H₂O": [1.981, 1.985, 1.989, 1.994, 2.031, 2.034]}, "ωB97M-V_chemical_potential_less_that_with_no_outer_waters_kJ_per_mol": -91.6}, {"hydrogen_bonds_given_to_the_outer_waters": 12, "hydrogen_bonds_taken_from_them": 2, "ωB97M-V_charge_on_them_e": 1.04, "B3LYP-D4_bonds_to_the_centre_Å": {"H₂O": [1.981, 1.982, 1.991, 1.997, 2.013, 2.026]}, "ωB97M-V_chemical_potential_less_that_with_no_outer_waters_kJ_per_mol": -92.7}, {"hydrogen_bonds_given_to_the_outer_waters": 12, "hydrogen_bonds_taken_from_them": 1, "ωB97M-V_charge_on_them_e": 1.04, "B3LYP-D4_bonds_to_the_centre_Å": {"H₂O": [1.988, 1.988, 1.991, 1.993, 2.008, 2.031]}, "ωB97M-V_chemical_potential_less_that_with_no_outer_waters_kJ_per_mol": -103.5}]}, {"species": "C₂H₄NO₂⁻", "spin": "singlet", "the_ligands'_movable_protons_are_on": {"amide N": 1}, "most_positive_proton": {"on": "N", "ωB97M-V_charge_e": 0.31, "B3LYP-D4_bond_length_Å": 1.021}, "ωB97M-V_most_negative_donor's_charge_e": -0.87, "ωB97M-V_levels_eV": {"highest filled": -7.599, "lowest empty": 1.267}, "ωB97M-V_dipole_D": 9.91, "ωB97M-V_SMD_solvation_energy_kJ_per_mol": -333.8, "CCSD_T1_diagnostic": 0.0193, "B3LYP-D4_zero_point_energy_kJ_per_mol": 171.4, "symmetry_number": 1, "searched": {"relaxations by the learned potential": 132, "constitutions ranked by DFT": 3, "forms that DFT began to relax": 5}, "its_clusters_with_outer_waters": [{"hydrogen_bonds_given_to_the_outer_waters": 1, "hydrogen_bonds_taken_from_them": 6, "ωB97M-V_charge_on_them_e": -0.44, "ωB97M-V_chemical_potential_less_that_with_no_outer_waters_kJ_per_mol": -36.2}, {"hydrogen_bonds_given_to_the_outer_waters": 0, "hydrogen_bonds_taken_from_them": 6, "ωB97M-V_charge_on_them_e": -0.5, "ωB97M-V_chemical_potential_less_that_with_no_outer_waters_kJ_per_mol": -40.7}, {"hydrogen_bonds_given_to_the_outer_waters": 1, "hydrogen_bonds_taken_from_them": 5, "ωB97M-V_charge_on_them_e": -0.44, "ωB97M-V_chemical_potential_less_that_with_no_outer_waters_kJ_per_mol": -32.3}]}, {"species": "[Ga(C₂H₄NO₂)(H₂O)₄]²⁺", "spin": "singlet", "coordination_number": 6, "shape": "octahedral", "opposite_each_other": ["H₂O and H₂O", "H₂O and O on N of C₂H₄NO₂", "H₂O and carbonyl O of C₂H₄NO₂"], "bonds_to_the_centre": [{"donor": "O on N of C₂H₄NO₂", "B3LYP-D4_lengths_Å": [1.932], "ωB97M-V_bond_orders": [0.53]}, {"donor": "carbonyl O of C₂H₄NO₂", "B3LYP-D4_lengths_Å": [1.969], "ωB97M-V_bond_orders": [0.45]}, {"donor": "H₂O", "B3LYP-D4_lengths_Å": [2.006, 2.01, 2.042, 2.043], "ωB97M-V_bond_orders": [0.39, 0.39, 0.36, 0.36]}], "ωB97M-V_charges_e": {"Ga": 1.37, "C₂H₄NO₂": -0.32, "H₂O, on average": 0.24}, "the_ligands'_movable_protons_are_on": {"amide N": 1}, "most_positive_proton": {"on": "O", "ωB97M-V_charge_e": 0.457, "B3LYP-D4_bond_length_Å": 0.974}, "ωB97M-V_levels_eV": {"highest filled": -9.546, "lowest empty": 0.237}, "ωB97M-V_dipole_D": 11.14, "ωB97M-V_SMD_solvation_energy_kJ_per_mol": -937.5, "CCSD_T1_diagnostic": 0.0136, "B3LYP-D4_zero_point_energy_kJ_per_mol": 446.1, "symmetry_number": 1, "searched": {"relaxations by the learned potential": 176, "constitutions ranked by DFT": 24, "forms that DFT began to relax": 9}, "other_forms": [{"form": "[Ga(C₂H₅NO₂)(OH)(H₂O)₄]²⁺", "spin": "singlet", "shape": "octahedral", "donors": {"carbonyl O of C₂H₅NO₂": 1, "H₂O": 4, "OH": 1}, "the_ligands'_movable_protons_are_on": {"amide N": 1, "O on N": 1}, "free_energy_above_it_with_no_outer_waters_kJ_per_mol": {"ωB97M-V": 30.9, "PBE0-D3(BJ)": 29.8, "r²SCAN-D4": 27.6, "LC-ωPBE-D3(BJ)": 33.9}}], "B3LYP-D4_harmonic_wavenumbers_cm⁻¹": "63 100 101 115 134 141 157 162 171 179 188 192 206 224 272 301 307 345 376 380 414 466 473 481 492 511 549 597 643 691 698 716 754 761 1003 1029 1041 1126 1332 1372 1413 1430 1534 1579 1581 1597 1599 1639 3049 3134 3165 3567 3714 3715 3718 3722 3785 3790 3792 3794", "B3LYP-D4_atoms_Å": "Ga 0.000 0.000 0.000; C -2.150 -1.638 3.160; C -1.450 -0.823 2.132; O -0.824 -1.368 1.151; N -1.453 0.491 2.204; O -0.804 1.226 1.259; H -2.908 -2.265 2.665; H -1.421 -2.306 3.644; H -2.630 -1.005 3.918; O 1.755 -0.073 1.043; O 0.810 1.477 -1.096; O 0.784 -1.432 -1.164; O -1.618 0.062 -1.247; H -1.919 1.019 2.943; H 2.572 -0.224 0.537; H 1.919 0.695 1.617; H 0.482 1.599 -2.004; H 1.782 1.521 -1.136; H 0.978 -1.193 -2.088; H 0.295 -2.275 -1.189; H -2.165 0.862 -1.156; H -1.453 -0.057 -2.199", "its_clusters_with_outer_waters": [{"hydrogen_bonds_given_to_the_outer_waters": 8, "hydrogen_bonds_taken_from_them": 4, "ωB97M-V_charge_on_them_e": 0.59, "B3LYP-D4_bonds_to_the_centre_Å": {"O on N of C₂H₄NO₂": [2.002], "carbonyl O of C₂H₄NO₂": [2.014], "H₂O": [1.971, 1.974, 2.003, 2.023]}, "ωB97M-V_chemical_potential_less_that_with_no_outer_waters_kJ_per_mol": -65.5}], "the_first_cluster's_B3LYP-D4_atoms_Å": "Ga 0.000 0.000 0.000; C -2.593 -1.191 3.099; C -1.704 -0.517 2.114; O -0.964 -1.186 1.311; N -1.663 0.798 2.048; O -0.837 1.407 1.152; H -3.294 -1.844 2.557; H -1.978 -1.824 3.756; H -3.154 -0.465 3.702; O 1.636 -0.058 1.189; O 0.737 1.420 -1.153; O 0.875 -1.456 -1.005; O -1.660 -0.084 -1.118; H -2.215 1.410 2.649; H 2.512 -0.126 0.697; H 1.690 0.753 1.780; H 0.625 1.282 -2.138; H 1.661 1.766 -0.998; H 0.588 -1.601 -1.949; H 0.993 -2.350 -0.567; H -1.877 0.663 -1.754; H -1.912 -0.946 -1.546; O 3.104 4.033 1.374; H 2.744 4.924 1.233; H 3.944 4.172 1.843; O -2.247 -2.483 -2.183; H -2.065 -3.026 -1.366; H -3.156 -2.680 -2.454; O -0.011 -1.739 -3.502; H 0.404 -2.387 -4.091; H -0.885 -2.115 -3.234; O -2.174 1.954 -2.704; H -2.021 2.617 -1.987; H -1.337 1.890 -3.206; O 3.943 -0.103 -0.078; H 3.832 0.802 -0.456; H 3.923 -0.702 -0.840; O 1.423 2.159 2.602; H 1.973 2.866 2.198; H 0.553 2.209 2.154; O -1.621 -3.659 0.155; H -0.686 -3.948 0.102; H -1.545 -2.821 0.659; O 0.279 0.992 -3.725; H 0.955 1.234 -4.375; H 0.178 0.011 -3.781; O 1.674 -2.506 2.591; H 2.557 -2.609 2.977; H 1.670 -1.605 2.197; O 1.177 -3.766 0.248; H 1.897 -4.343 -0.048; H 1.434 -3.432 1.148; O -1.926 3.425 -0.395; H -1.292 4.156 -0.347; H -1.548 2.722 0.187; O 3.184 2.412 -0.824; H 3.510 2.896 -1.598; H 3.212 3.049 -0.067"}], "run_times": ["a search by a learned potential (OrbMol-v2, with a cheap continuum), with single points by B3LYP-D4 in C-PCM water in PySCF, 3 runs (3 to 22 atoms): 18 to 231 s each on 8 vCPUs (AMD EPYC, Intel Xeon).", "relaxation of the likeliest forms by B3LYP-D4 in C-PCM water, in PySCF, 2 runs (19 to 25 atoms): 287 to 593 s each on 8 vCPUs (AMD EPYC).", "a search by a learned potential (OrbMol-v2, with a cheap continuum), with single points and forces by B3LYP-D4 in C-PCM water in PySCF, 2 runs (22 to 25 atoms): 124 to 843 s each on 8 vCPUs (AMD EPYC, Intel Xeon).", "relaxation of the likeliest forms by B3LYP-D4 in C-PCM water, in PySCF, 2 runs (3 to 9 atoms): 17 to 93 s each on 4 vCPUs (AMD EPYC).", "vibrations by B3LYP-D4 in C-PCM water, in PySCF, 2 runs (3 to 9 atoms): 5 to 78 s each on 4 vCPUs (AMD EPYC).", "def2-TZVPD single points in PySCF, in four functionals in SMD water, and in ωB97M-V also in C-PCM and a vacuum, 9 runs (3 to 25 atoms): 11 to 827 s each on 4 vCPUs (AMD EPYC, Intel Xeon).", "vibrations by B3LYP-D4 in C-PCM water, in PySCF, 3 runs (19 to 25 atoms): 291 to 1,035 s each on 16 vCPUs (AMD EPYC, Intel Xeon).", "a search of outer waters by a learned potential (OrbMol-v2, with a cheap continuum), 7 runs (45 to 58 atoms): 548 to 1,243 s each on 32 vCPUs (AMD EPYC, Intel Xeon).", "relaxation with outer waters by B3LYP-D4 in C-PCM water, in PySCF, 7 runs (45 to 58 atoms): 531 to 1,029 s each on 16 vCPUs (AMD EPYC, Intel Xeon).", "vibrations with outer waters by B3LYP-D4 in C-PCM water, in PySCF, 12 runs (45 to 58 atoms): 1,461 to 2,632 s each on 32 vCPUs (AMD EPYC, Intel Xeon).", "def2-TZVPD single points in PySCF, in three functionals in SMD water, 6 runs (45 to 55 atoms): 572 to 1,044 s each on 16 vCPUs (AMD EPYC, Intel Xeon).", "def2-TZVPD single points in PySCF, in three functionals in SMD water (58 atoms): 908 s on 32 vCPUs (AMD EPYC)."]}